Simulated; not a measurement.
{"formula": "CdWF6", "space_group": "C2/m", "property": "refractive index and optical absorption", "method": {"name": "r²SCAN+U+rVV10 by independent particles, moved to HSE06's gap, without excitons, local fields, phonons or spin–orbit coupling", "program": "dft", "known_error": "We have no test on magnets, and in our tests on 54 other crystals with direct gaps over 1.2 eV, it missed the refractive index measured below the gap by 3% on average."}, "notes": ["In a magnet one shift for all transitions is crude, and those within an ion's own shell, which colour many such crystals, are missing. Local fields would lower the index and the absorption most for light polarised perpendicular to its layers. In our tests on four layered semiconductors, that index less the one within the layers was 0.2 to 0.6 too high, so a large birefringence may be half the real one, and a small one many times too small or of the wrong sign. If p, d or f levels of W form a band edge, spin–orbit coupling mixes them, which can brighten a weak or forbidden transition, though not one that parity forbids, and can shrink the spread between polarisations.", "Spin–orbit coupling, which is left out, may change the gap and this spectrum.", "The onsets share the error of HSE06's gap. In our one test on a magnet of a 4d or 5d metal HSE06's gap was about 2 eV wider than the measured one, and in 44 magnetic insulators of 3d metals it missed by 0.7 eV on average.", "The remaining notes are on the crystal's structure and ground state.", "The magnetic orders were compared without spin–orbit coupling, which is strong on W, and can change which is lowest.", "r²SCAN+U+rVV10 can choose the wrong magnetic order, or give one to a crystal that really has none."], "caution": "The crystal's structure or ground state is in some doubt; see the notes after the results.", "values": {"refractive_index_at_long_wavelengths": 1.63, "electronic_permittivity": 2.66, "refractive_index_at_589_nm": 1.66, "refractive_index_at_589_nm_by_polarisation": {"along b": 1.61, "at 38° from a": 1.66, "at 49° from c": 1.71}, "birefringence_at_long_wavelengths": 0.09, "birefringence_at_589_nm": 0.103, "abbe_number": null, "onset_of_direct_absorption_at_1_per_μm_eV": 2.56, "onset_above_band_gap_eV": 0.48, "onset_of_direct_absorption_at_10_per_μm_eV": 6.33, "direct_absorption_at_589_nm_per_μm": 0, "efficiency_of_an_ideal_solar_cell_0.5_μm_thick_by_direct_absorption_percent": 4.6}, "structure": {"cell": {"a": 5.374, "b": 7.889, "c": 5.326, "beta": 100.45}, "sites": [["Cd", "2a", 0, 0, 0], ["W", "2d", 0, 0.5, 0.5], ["F", "4i", 0.2263, 0, 0.694], ["F", "8j", 0.1997, 0.343, 0.7528]], "relaxed_in": "r²SCAN+U+rVV10 (U = 3 eV on W)", "starting_structure": "a calculated one from the Alexandria database"}, "ground_state": {"method": "r²SCAN+U+rVV10", "program": "dft", "energy_above_hull_meV_per_atom": 29, "magnetic_order": "ferromagnetic", "kind_of_order_is_decided_in_this_method": false}, "notes_on_the_results": {"notes": ["Every transition is moved down by 0.13 eV, which makes the least direct gap 2.12 eV, as in HSE06. The band gap in HSE06 is 2.08 eV, and without phonons nothing is absorbed between the two.", "The transition across r²SCAN+U+rVV10's least direct gap, at Γ, is forbidden or nearly so: its Kane energy 2|p|²/m is under 0.01 eV. No transition at that point up to 3.0 eV higher has a mean Kane energy of 1 eV.", "Direct absorption that is under 1 per μm, but can still matter in a thick piece, begins at the least direct gap of 2.12 eV.", "Some polarisation reaches 1 per μm at 2.49 eV, and each has done so by 5.68 eV. But they don't all reach it at once until 6.05 eV.", "Up to 9 eV, the mean ε₂, smoothed by 0.1 eV, has peaks of 0.35 at 4.3 eV, 1.5 at 6.6 eV, 1.9 at 7.5 eV and 2.2 at 8.6 eV.", "The mean index rises by 0.0267 from 656 to 486 nm, for an Abbe number of 24.8, which doesn't count, since the crystal absorbs at or near those wavelengths.", "Sunlight (AM1.5G) offers 12.9 mA/cm² above the band gap of 2.08 eV, of which a film 500 nm thick on a mirror, with no reflection at its front, absorbs 2.8. With only the radiative loss of a perfect absorber with that gap, a film's efficiency would be 4.6%.", "The remaining notes are on the crystal's structure and ground state.", "The crystal lies 29 meV per atom above another structure of this formula, one built by analogy with a form of ZnWF₆, in space group R-3.", "The magnetic order is undecided, since the lowest states are too close to rank with confidence.", "The gap depends on the order: in r²SCAN+U+rVV10 and on the same k-points, another state, with opposed spins and no net moment, has a gap that is 0.09 eV wider.", "The gap in r²SCAN+U+rVV10 may be too narrow, but a U on Mo or W can also open a gap in a crystal that is really a metal."]}, "run_times": {"this_property": ["HSE06 single point with band energies, 2 runs (8 atoms, 63 k-points, bands at 6 k-points, spin-polarised): 11 to 32 s each on 16 vCPUs.", "PBEsol+U single point, 2 runs (8 atoms, 3×3×3 k-mesh, spin-polarised): 5 to 6 s each on 4 vCPUs (Intel Xeon).", "PBEsol+U search for the lowest filling of the orbitals (8 atoms, 3×3×3 k-mesh, spin-polarised, light settings): 14 s on 4 vCPUs (Intel Xeon).", "r²SCAN+U+rVV10 single point with independent-particle optics (8 atoms, 448 k-points, 69 bands, k·p interpolation between the k-points, spin-polarised): 17 s on 16 vCPUs (AMD EPYC).", "r²SCAN+U+rVV10 single point with independent-particle optics (8 atoms, 448 k-points, 1 k-point for the optics, 18 empty bands, spin-polarised): 26 s on 16 vCPUs (Intel Xeon).", "Together these used 25 vCPU-minutes."]}}